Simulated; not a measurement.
{"formula": "Cu6MgOF11", "space_group": "P1", "property": "magnetic ground state among collinear orders", "method": {"name": "r²SCAN+U (U = 3 eV on Cu)", "program": "dft", "known_error": "It can choose the wrong order, or give one to a crystal that really has none, and on three antiferromagnets of divalent Cu in our tests, r²SCAN with a U made the strongest coupling 1.3 to 1.9 times the measured one. Its competing phases and elements may have used any of our builds. Put on one zero, their energies agreed within 0.13 meV per atom in nine of ten, but about one magnetic run in fifty ended in another state."}, "notes": ["The moments are spins alone, and a site's is that within a sphere whose radius is about 0.4 of its atom's shortest bond.", "A label such as Cu1 counts that element's sites, in the structure's order.", "In our tests on five chlorides and bromides, the gap in r²SCAN with a U was up to 1.5 eV too narrow. We have tested no fluoride, whose gap may be several eV too narrow."], "caution": "Some of these results are doubtful; see the notes after them.", "values": {"magnetic_order": "ferrimagnetic", "kind_of_order_is_decided_in_this_method": false, "net_moment_μB_per_formula_unit": 3.0, "magnetisation_T": 0.15, "site_moments_μB": {"Cu1": 0.8, "Cu2": 0.79, "Cu3": -0.71, "Cu4": 0.08, "Cu5": 0.72, "Cu6": 0.66, "O": 0.14, "F1": 0.05, "F2": 0.05, "F3": 0.05, "F4": 0.05, "F5": 0.04, "F6": 0.07, "F7": 0.04, "F9": 0.05, "F10": 0.07}, "list_of_orders": [{"order": "the ground state's order (spins opposed in none of the Cu5–Cu6 pairs at 2.66 Å, all of the Cu3–Cu6 pairs at 2.85 Å, none of the Cu1–Cu6 pairs at 3.09 Å, all of the Cu2–Cu3 pairs at 3.13 Å, all of the Cu3–Cu5 pairs at 3.56 Å, all at 3.63 Å and all at 3.83 Å)", "energy_meV_per_magnetic_atom": -4.1}, {"order": "spins opposed in none of the Cu5–Cu6 pairs at 2.66 Å, all of the Cu3–Cu6 pairs at 2.85 Å, all of the Cu1–Cu6 pairs at 3.09 Å, none of the Cu2–Cu3 pairs at 3.13 Å, all of the Cu3–Cu5 pairs at 3.56 Å, all at 3.63 Å and none at 3.83 Å", "energy_meV_per_magnetic_atom": -3.8}, {"order": "spins opposed in all of the Cu5–Cu6 pairs at 2.66 Å, none of the Cu3–Cu6 pairs at 2.85 Å, none of the Cu1–Cu6 pairs at 3.09 Å, none of the Cu2–Cu3 pairs at 3.13 Å, all of the Cu3–Cu5 pairs at 3.56 Å, all at 3.63 Å and all at 3.83 Å", "energy_meV_per_magnetic_atom": -3.4}, {"order": "parallel spins", "energy_meV_per_magnetic_atom": 0}]}, "structure": {"cell": {"a": 5.193, "b": 5.423, "c": 8.076, "alpha": 93.26, "beta": 91.04, "gamma": 85.28}, "sites": [["Cu", "1a", 0, 0, 0], ["Cu", "1a", 0.0419, 0.7015, 0.6525], ["Cu", "1a", 0.0259, 0.3391, 0.3376], ["Cu", "1a", 0.524, 0.2971, 0.5584], ["Cu", "1a", 0.5109, 0.8345, 0.342], ["Cu", "1a", 0.4927, 0.2291, 0.1589], ["Mg", "1a", 0.5196, 0.841, 0.8296], ["O", "1a", 0.3513, 0.1653, 0.3669], ["F", "1a", 0.1895, -0.0076, 0.7444], ["F", "1a", 0.1249, 0.3039, 0.0874], ["F", "1a", 0.2171, 0.6783, 0.4065], ["F", "1a", 0.3386, 0.8392, 0.0453], ["F", "1a", 0.3718, 0.5393, 0.7366], ["F", "1a", 0.6562, 0.1643, 0.9417], ["F", "1a", 0.7001, 0.8788, 0.6165], ["F", "1a", 0.7042, 0.5215, 0.275], ["F", "1a", 0.8563, 0.7118, 0.9109], ["F", "1a", 0.8005, 0.0087, 0.2496], ["F", "1a", 0.9085, 0.3973, 0.5742]], "relaxed_in": "r²SCAN+U (U = 3 eV on Cu)", "starting_structure": "a calculated one from the Materials Project"}, "ground_state": {"method": "r²SCAN+U", "program": "dft", "energy_above_hull_meV_per_atom": 97}, "notes_on_the_results": {"notes": ["A second start reached a lower form with another magnetic state, so the kind of order isn't decided.", "By their coarse meshes of k-points, the list's energies can be several meV off.", "The crystal's relaxation moved far from the starting structure.", "Started from a learned potential's guess instead, DFT relaxes the crystal into another form, with space group P1 and 12.04 Å³ per atom, which is 13 meV per atom lower. That form is ferromagnetic, with moments of up to 0.73 μB within atomic spheres.", "Another structure of this formula, one from the Materials Project in space group P1 too but with its atoms arranged differently, lies 12 meV per atom below the crystal.", "The magnetic order is undecided, since the lowest states are too close to rank with confidence. One of them has opposed spins and no net moment, and the values are for another. Spins are parallel out to 2.66 Å, and opposed in all of the Cu3–Cu6 pairs at 2.85 Å and in none of the Cu1–Cu6 pairs at 3.09 Å.", "This is the lowest state found from 70 collinear starts. The list's distances and energies, per magnetic atom, are from rougher runs with fewer k-points, on one structure close to the final one. With the two compared states relaxed and with the full k-points, this state lies 2.8 meV per magnetic atom below parallel spins. The list leaves out further states, from −3.4 up. The atoms that count as magnetic here are 5/6 of the Cu.", "The electrons with a U may settle in several states, and this is the lowest that a search found in this cell."]}}